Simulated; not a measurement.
{"formula": "Y2Ag3ScTe6", "space_group": "C2/m", "property": "relaxed structure and formation energy", "method": {"name": "r²SCAN+rVV10", "program": "dft"}, "notes": ["The values with spin–orbit coupling rest on a further run, with no atom moved. All the others leave it out.", "The hull is built from a list of measured and predicted phases of these elements, in the same method. Most of those were relaxed by a learned potential and then loosely by DFT, which in a few left the potential's cell as it was.", "In our tests the cohesive energies of 22 transition metals missed by 0.4 eV per atom on average, and a compound carries its elements' errors in proportion.", "A label such as Ag1 counts that element's sites, in the structure's order.", "Our list of phases has no other structure of this formula, so none was compared.", "r²SCAN+rVV10 puts Cu's and Ag's filled d levels too high, so such a compound's gap is typically 0.6 to 1.1 eV too narrow, and can close.", "With spin–orbit coupling a gap in r²SCAN+rVV10 is usually too narrow, so it needn't be nearer the real one than the gap without."], "values": {"formation_energy_eV_per_atom": -0.969, "energy_above_hull_meV_per_atom": 64, "cohesive_energy_eV_per_atom": 4.09, "band_gap_eV": 0.77, "gap_is_direct": false, "least_direct_gap_eV": 1.17, "density_g_per_cm3": 6.5, "volume_Å3_per_atom": 27.91, "magnetic_order": "none", "formation_energy_with_spin_orbit_eV_per_atom": -0.959, "band_gap_with_spin_orbit_eV": 0.56, "least_direct_gap_with_spin_orbit_eV": 0.96, "dimensions_of_bonding": 3, "is_polar": false, "nearest_neighbours_Å": {"Ag–Te": 2.86, "Sc–Te": 2.94, "Y–Te": 3.07}, "neighbours": {"Ag1": "6 Te (2 at 3.00 and 4 at 3.07 Å) [AgTe₆ octahedron]", "Ag2": "6 Te (5 at 2.86 to 3.11 and 1 at 3.58 Å) [AgTe₆ octahedron, uneven bonds, angles 75 to 108°]", "Y": "6 Te (3 at 3.07, 2 at 3.09 and 1 at 3.11 Å) [YTe₆ octahedron, angles 86 to 98°]", "Sc": "6 Te (2 at 2.94 and 4 at 2.96 Å) [ScTe₆ octahedron]", "Te1": "3 Ag (1 at 2.86 and 2 at 3.11 Å), 1 Sc at 2.94 Å and 2 Y at 3.07 Å", "Te2": "3 Ag (2 at 2.89 and 1 at 3.00 Å) and 3 Y (2 at 3.09 and 1 at 3.11 Å)", "Te3": "2 Sc at 2.96 Å, 3 Ag (2 at 3.07 and 1 at 3.58 Å) and 1 Y at 3.07 Å"}, "shortest_distances_of_other_pairs_Å": {"Ag–Y": 3.71}, "lowest_mixture_of_other_formulas": [{"formula": "Y2Te3", "space_group": "Fddd", "share_of_atoms": 0.417, "formation_energy_eV_per_atom": -1.685, "structure_is_from": "the Materials Project"}, {"formula": "Ag2Te", "space_group": "P2_1/c", "share_of_atoms": 0.375, "formation_energy_eV_per_atom": -0.081, "structure_is_from": "the Materials Project"}, {"formula": "Sc2Te3", "space_group": "Fddd", "share_of_atoms": 0.208, "formation_energy_eV_per_atom": -1.442, "structure_is_from": "the Materials Project"}], "energy_above_that_mixture_meV_per_atom": 64}, "structure": {"cell": {"a": 18.908, "b": 4.291, "c": 8.459, "beta": 102.52}, "sites": [["Ag", "2a", 0, 0, 0], ["Ag", "4i", 0.3103, 0, 0.6953], ["Y", "4i", 0.3303, 0, 0.1885], ["Sc", "2c", 0, 0, 0.5], ["Te", "4i", 0.159, 0, 0.5479], ["Te", "4i", 0.1625, 0, 0.0707], ["Te", "4i", 0.4966, 0, 0.2573]], "relaxed_in": "r²SCAN+rVV10", "before_relaxation": {"source": "a calculated one from the Alexandria database", "space_group": "C2/m", "cell": {"a": 19.512, "b": 4.308, "c": 8.449, "beta": 103.73}, "sites": [["Ag", "2a", 0, 0, 0], ["Ag", "4i", 0.2983, 0, 0.706], ["Y", "4i", 0.3271, 0, 0.1963], ["Sc", "2c", 0, 0, 0.5], ["Te", "4i", 0.1554, 0, 0.5329], ["Te", "4i", 0.1618, 0, 0.0649], ["Te", "4i", 0.4893, 0, 0.2537]]}}, "notes_on_the_results": {"notes": ["DFT reaches this structure both by itself and after a learned potential has taken the relaxation's first steps. No distortion of lower symmetry was looked for, except any that an order of spins or orbitals brings, so the crystal may be unstable against one.", "Through its 6 Te, Ag1 shares edges with 6 Ag, 4 Y and 2 Sc, and corners with 2 Y and 4 Sc. Through its 6 Te, Ag2 shares edges with 6 Ag, 4 Y and 2 Sc, and corners with 5 Y and 1 Sc. Through its 6 Te, Y shares edges with 6 Ag, 4 Y and 2 Sc, and corners with 6 Ag. Through its 6 Te, Sc shares edges with 6 Ag, 4 Y and 2 Sc, and corners with 6 Ag.", "The formation energy is relative to fcc Ag, hcp Y (ferromagnetic in r²SCAN+rVV10, unlike the real metal; the moments lower that metal by about 40 meV per Y atom), hcp Sc (ferromagnetic in r²SCAN+rVV10, unlike the real metal; the moments lower that metal by about 40 meV per Sc atom) and trigonal Te.", "No moments survive from a start with parallel spins.", "The band gap is indirect, from the zone-boundary point k = (1, 0, −0.5) to the zone-boundary point k = (0.5, 0.5, 0). The least direct gap lies at the zone-boundary point k = (1, 0, −0.5). Here k is in the reciprocal axes of the conventional cell."], "on_the_method": {"known_error": "On compounds with a large volume per atom in our tests, it missed measured formation enthalpies by 0.06 eV per atom and volumes by 1.7% on average. Its competing phases and elements may have used any of our builds. Put on one zero, their energies agreed within 0.13 meV per atom in nine of ten, but about one magnetic run in fifty ended in another state."}}, "run_times": {"relaxation_and_ground_state": ["The learned potential PET-MAD, first guess at the structure, which DFT may not use (12 atoms): 15 s on 4 vCPUs (AMD EPYC).", "r²SCAN+rVV10 single point, 3 runs (12 atoms, 36 k-points): from 13 s to 21 s (spin-polarised) on 4 vCPUs (AMD EPYC), summing to 53 s.", "r²SCAN+rVV10 single point, 2 runs (12 atoms): 10 s (135 k-points) and 11 s (160 k-points) on 16 vCPUs (AMD EPYC).", "r²SCAN+rVV10 relaxation, 3 runs (12 atoms): from 6 s (60 k-points, 3 steps) to 15 s (36 k-points, 8 steps) on 16 vCPUs (AMD EPYC), summing to 32 s.", "r²SCAN+rVV10 single point with band energies, 2 runs (12 atoms, 80 k-points): 14 s (bands at 39 k-points) and 26 s (bands at 148 k-points) on 16 vCPUs (AMD EPYC).", "r²SCAN+rVV10+SOC single point with band energies, 2 runs (12 atoms, 36 k-points): 14 s (bands at 11 k-points) and 19 s (with a search for the band edges over many further k-points) on 16 vCPUs (AMD EPYC).", "Together these used 38 vCPU-minutes."]}}